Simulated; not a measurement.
{"formula": "Fe3O4", "space_group": "Fd-3m", "property": "sound speeds, the Debye temperature, and rough estimates of the thermal conductivity", "method": {"name": "Christoffel's equation for sound, starting from the crystal as relaxed in BLYP", "program": "dft", "run_in": "BLYP", "by_quantity": ["Debye temperature, longitudinal speed of sound, transverse speed of sound: BLYP, from the elastic constants"], "in_general": "The elastic constants, from strained cells in the ground state's own method, give the speeds and the Debye temperature. Cahill's model gives the conductivity of a glass, and Slack's formula a rough one for the crystal, with no scattering calculated and the anharmonicity guessed from Poisson's ratio. In our test on 51 measured crystals, with r²SCAN's elastic constants, Slack's was typically off by a factor of 2.6, either way. The ground state's own program gives the stresses. Our own scripts fit the elastic constants to them, and apply the published formulas.", "caveats": ["The ground state's runs didn't search the filling of the open d or f shell, so a state of lower energy, perhaps with a gap, may have been missed."]}, "values": {"longitudinal_sound_speed_of_a_polycrystal_in_km/s": 6.81, "shear_sound_speed_of_a_polycrystal_in_km/s": 3.34, "Debye_mean_of_the_sound_speeds_in_km/s": 3.74, "highest_sound_speed_in_any_direction_in_km/s": 6.99, "lowest_sound_speed_in_any_direction_in_km/s": 2.97, "acoustic_impedance_of_a_polycrystal_in_MRayl": 34.3, "Debye_temperature_from_the_elastic_constants_in_K": 502, "least_lattice_thermal_conductivity_at_300_K_by_Cahill's_model_in_W/(m_K)": 1.24, "lattice_thermal_conductivity_at_300_K_by_Slack's_formula_in_W/(m_K)": null}, "structure": {"origin_choice": 2, "cell": {"a": 8.479}, "sites": [["Fe", "8a", 0.125, 0.125, 0.125], ["Fe", "16d", 0.5, 0.5, 0.5], ["O", "32e", 0.2545, 0.2545, 0.2545]], "relaxed_in": "BLYP", "starting_structure": "a measured one from the Crystallography Open Database"}, "notes_on_the_results": {"notes": ["Sound, from the elastic constants by the DFT code's BLYP: in a polycrystal 6.81 km/s lengthwise and 3.34 in shear, from a bulk modulus of 159 GPa, a shear modulus of 56.1 GPa and a density of 5.05 g/cm³. Its acoustic impedance is 34.3 MRayl.", "The three waves' speeds in km/s are 6.58, 3.60 and 3.60 along a. Over all directions they range from 2.97 to 6.99.", "Debye temperature: 502 K, from a mean speed of 3.74 km/s, which is over the single crystal's directions and weights the slowest waves most.", "Cahill's model gives 1.24 W/(m K) at 300 K for the conductivity that its lattice would have as a glass, which is roughly the least that it could have.", "In BLYP it is a metal, whose electrons carry and scatter heat, so Slack's estimate is left out."]}, "run_times": {"this_calculation": ["BLYP relaxation in a fixed cell for the elastic constants, 3 runs (14 atoms, 12×12×12 k-mesh, spin-polarised): from 20 s (1 step) to 4.0 min (4 steps) on 16 vCPUs, summing to 7.3 min."]}}